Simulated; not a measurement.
{"formula": "V11Sb9O40", "space_group": "P-1", "property": "magnetic ground state among collinear orders", "method": {"name": "r²SCAN+U (U = 1 eV on V)", "program": "dft", "known_error": "On oxides and halides with a U in our tests, it told rightly whether a magnet has a net moment or is an antiferromagnet in 158 of 184, missed measured ordered moments by 0.3 μB on average, and gave an order to 10 of 11 that really have none. Its competing phases and elements may have used any of our builds. Put on one zero, their energies agreed within 0.13 meV per atom in nine of ten, but about one magnetic run in fifty ended in another state."}, "notes": ["The moments are spins alone, and a site's is that within a sphere whose radius is about 0.4 of its atom's shortest bond.", "A label such as V1 counts that element's sites, in the structure's order.", "The values with spin–orbit coupling rest on a further run, with no atom moved and the spins started along c. All the others leave it out.", "In our tests on oxides, the gap in r²SCAN with a U missed measured ones by 0.5 eV on average, and was about as often too wide as too narrow.", "With a U, an order of the d orbitals can distort a crystal far more than it really does."], "caution": "Some of these results are doubtful; see the notes after them.", "structure": {"cell": {"a": 3.094, "b": 4.605, "c": 46.06, "alpha": 90.06, "beta": 90.2, "gamma": 90.68}, "sites": [["V", "1a", 0, 0, 0], ["V", "2i", 0.0284, 0.0232, 0.1007], ["V", "2i", 0.0434, 0.0616, 0.2029], ["V", "2i", 0.4495, 0.44, 0.7519], ["V", "2i", 0.4726, 0.4686, 0.651], ["V", "2i", 0.4909, 0.4896, 0.5503], ["Sb", "1b", 0, 0, 0.5], ["Sb", "2i", 0.0183, 0.0208, 0.3993], ["Sb", "2i", 0.0361, 0.0416, 0.2987], ["Sb", "2i", 0.4585, 0.4649, 0.849], ["Sb", "2i", 0.4857, 0.4885, 0.9497], ["O", "2i", 0.0032, 0.2943, 0.5304], ["O", "2i", 0.0093, 0.3107, 0.0308], ["O", "2i", 0.0151, 0.7261, 0.369], ["O", "2i", 0.0191, 0.7123, 0.0699], ["O", "2i", 0.0214, 0.3152, 0.4297], ["O", "2i", 0.0374, 0.3336, 0.1314], ["O", "2i", 0.0365, 0.7396, 0.2688], ["O", "2i", 0.0395, 0.3368, 0.329], ["O", "2i", 0.0448, 0.7291, 0.1709], ["O", "2i", 0.0456, 0.3367, 0.2289], ["O", "2i", 0.4557, 0.7762, 0.8195], ["O", "2i", 0.4569, 0.1516, 0.7816], ["O", "2i", 0.4577, 0.1717, 0.8794], ["O", "2i", 0.4618, 0.7629, 0.7213], ["O", "2i", 0.4664, 0.1583, 0.6817], ["O", "2i", 0.4789, 0.779, 0.6202], ["O", "2i", 0.4846, 0.1795, 0.5811], ["O", "2i", 0.4857, 0.1948, 0.9801], ["O", "2i", 0.4857, 0.7822, 0.9193], ["O", "2i", 0.4971, 0.7996, 0.5196]], "relaxed_in": "r²SCAN+U (U = 1 eV on V)", "starting_structure": "a calculated one from the Materials Project"}, "values": {"magnetic_order": "antiferromagnetic", "kind_of_order_is_decided_in_this_method": false, "net_moment_μB_per_formula_unit": 0.0, "site_moments_μB": {"V1": [1.5, -1.5], "V2": [1.5, -1.5], "V3": [0.8, -0.8], "V4": [1.42, -1.42], "V5": [1.5, -1.5], "V6": [1.5, -1.5], "O10": [0.07, -0.07]}, "with_spin_orbit": {"sizes_of_spin_moments_μB": {"V": {"from": 0.8, "to": 1.5}}}, "without_it_on_the_same_k_points": {"sizes_of_spin_moments_μB": {"V": {"from": 0.8, "to": 1.5}}}, "list_of_orders": [{"order": "the ground state's order (spins opposed in all of the V1–V1 pairs at 3.11 Å, half of the V3–V4 pairs at 3.45 Å, none of the V6–V6 pairs at 4.59 Å, all of the V1–V2 pairs at 4.63 Å, all of the V5–V6 pairs at 4.62 Å, all of the V6–V6 pairs at 4.62 Å and all of the V4–V5 pairs at 4.64 Å)", "energy_meV_per_magnetic_atom": -5.2}, {"order": "spins opposed in all of the V1–V1 pairs at 3.11 Å, half of the V3–V4 pairs at 3.45 Å, none of the V6–V6 pairs at 4.59 Å, all of the V1–V2 pairs at 4.63 Å, all of the V5–V6 pairs at 4.62 Å, none of the V6–V6 pairs at 4.62 Å and all of the V4–V5 pairs at 4.64 Å", "energy_meV_per_magnetic_atom": -5.1}, {"order": "spins opposed in all of the V1–V1 pairs at 3.11 Å, half of the V3–V4 pairs at 3.45 Å, none of the V6–V6 pairs at 4.59 Å, all of the V1–V2 pairs at 4.63 Å, all of the V5–V6 pairs at 4.62 Å, all of the V6–V6 pairs at 4.62 Å and none of the V4–V5 pairs at 4.64 Å", "energy_meV_per_magnetic_atom": -5.1}, {"order": "parallel spins", "energy_meV_per_magnetic_atom": 0}]}, "ground_state": {"method": "r²SCAN+U", "program": "dft", "energy_above_hull_meV_per_atom": 23}, "notes_on_the_results": {"notes": ["By their coarse meshes of k-points, the list's energies can be several meV off.", "The crystal's relaxation began in space group P2/m with 60 atoms in the primitive cell, and didn't keep that symmetry.", "The magnetic order is undecided, since the lowest states are too close to rank with confidence. One of them has a net moment of 4.0 μB per formula unit, and the values are for another. Spins are opposed in all of the V1–V1 pairs at 3.09 Å and in all of the V2–V2 pairs at 3.09 Å.", "This is the lowest state found from 55 collinear starts. The list's distances and energies, per V, are from rougher runs with fewer k-points, on the structure to which parallel spins first relaxed. With the two compared states relaxed and with the full k-points, this state lies 2.6 meV per V below parallel spins. The gap depends on the order: in r²SCAN+U and on the same k-points, another state, with a net moment of 4.0 μB per formula unit, has a gap that is 0.22 eV narrower. The list leaves out further states, from −5.0 up.", "Parallel spins gain 9.8 meV per V by a distortion that changes the crystal's symmetry, to which an opposed order led, and the comparison allows for that.", "The electrons with a U may settle in several states, and this is the lowest that a search found in this cell. The orbitals with a U have less symmetry than the starting structure, and the atoms were free to follow."]}}